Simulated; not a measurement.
{"formula": "MgTi2Pt4Zn", "space_group": "R-3m", "property": "plasma frequency and Fermi velocity", "method": {"name": "r²SCAN", "program": "The DFT code and BoltzTraP2 26.3.1", "known_error": "In our tests on 28 metals, its plasma frequencies missed the measured ones by 13% in the median and were mostly too high, most of all in the magnets Fe and FeSn, at 1.7 and 2.6 times the measured."}, "notes": ["BoltzTraP2 interpolated the bands from 1248 irreducible k-points. The sums over the Fermi surface are at 300 K, without spin–orbit coupling. The plasma frequency is Drude's, unscreened. All electrons are taken to have one mean free path λ, which isn't calculated. Correlations that make electrons heavier are left out."], "values": {"plasma_frequency_eV": 5.15, "rms_fermi_velocity_1e5_m_per_s": 5.0, "resistivity_times_mean_free_path_1e-16_ohm_m2": 9.48, "lowest_plasma_frequency_eV": 5.12, "highest_plasma_frequency_eV": 5.17, "resistivity_times_mean_free_path_along_best_axis_1e-16_ohm_m2": 9.43, "resistivity_times_mean_free_path_along_worst_axis_1e-16_ohm_m2": 9.59}, "structure": {"cell": {"a": 4.42, "c": 21.687}, "sites": [["Mg", "3a", 0, 0, 0], ["Ti", "6c", 0, 0, 0.2485], ["Pt", "6c", 0, 0, 0.1249], ["Pt", "6c", 0, 0, 0.3758], ["Zn", "3b", 0, 0, 0.5]], "relaxed_in": "r²SCAN", "starting_structure": "a calculated one from the Alexandria database"}, "ground_state": {"method": "r²SCAN", "program": "dft", "energy_above_hull_meV_per_atom": 70, "magnetic_order": "none"}, "notes_on_the_results": {"notes": ["The plasma frequency is 5.17 eV in the ab plane and 5.12 along c, with a root mean square of 5.15. On their own k-mesh, these sums have 0.62 states per eV and atom at the Fermi level.", "The resistivity times λ is 9.43 × 10⁻¹⁶ Ω m² in the ab plane and 9.59 along c, with a harmonic mean of 9.48."]}, "run_times": {"this_property": ["r²SCAN single point with band energies, 2 runs (8 atoms, 392 k-points): 25 s (bands at 88 k-points) and 35 s (bands at 169 k-points) on 4 vCPUs (Intel Xeon).", "r²SCAN single point with band energies, 5 runs (8 atoms, 392 k-points): from 14 s to 29 s (both of those: bands at 320 k-points) on 16 vCPUs (Intel Xeon), summing to 1.8 min.", "BoltzTraP2, band interpolation and Boltzmann transport, 4 runs (8 atoms, 6 bands): from 3 s (88 irreducible k-points) to 9 s (1,248 irreducible k-points) on 4 vCPUs (AMD EPYC), summing to 21 s.", "Together these used 34 vCPU-minutes."]}}